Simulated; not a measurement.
{"formula": "MgBi", "space_group": "P2_12_12_1", "property": "effective masses", "method": {"name": "r²SCAN+rVV10 without spin–orbit coupling or phonons, as the bare bands' conductivity masses, averaged over each edge's carriers at 300 K", "program": "The DFT code and BoltzTraP2 26.3.1", "known_error": "In our tests on two lead chalcogenides, of whose gaps spin–orbit coupling takes much, masses without it were about four times the measured ones or more."}, "notes": ["A carrier's mass is the harmonic mean over directions.", "The distance to the next band is the least at one k-point, among the states within 0.1 eV of the edge.", "Spin–orbit coupling splits a degenerate valence top, and can make the holes' density-of-states mass lighter.", "Coordinates of k are in the reciprocal axes of the conventional cell.", "The remaining notes are on the crystal's structure and ground state.", "Without spin–orbit coupling, the gap in r²SCAN+rVV10 of a compound of Pb, Bi or Po can be far wider than the real one, as it is in PbTe and Bi₂Te₃.", "With spin–orbit coupling a gap in r²SCAN+rVV10 is usually too narrow, so it needn't be nearer the real one than the gap without."], "caution": "Some of these results are doubtful; see the notes after them.", "values": {"electron_mass_mₑ": 0.09, "electron_masses_by_direction_mₑ": {"along a": 0.061, "along b": 0.11, "along c": 0.13}, "electron_density_of_states_mass_mₑ": 0.13, "effective_density_of_conduction_states_at_300_K_per_cm3": 1.2e+18, "conduction_bottom_at": "near k = (0.14, 0, 0)", "distance_to_the_next_conduction_band_eV": 0.21, "hole_mass_mₑ": 0.41, "hole_masses_by_direction_mₑ": {"along b": 0.27, "along a": 0.4, "along c": 0.88}, "hole_density_of_states_mass_mₑ": 1.5, "effective_density_of_valence_states_at_300_K_per_cm3": 4.6e+19, "valence_top_at": "zone-boundary point k = (0, 0, 0.5)", "distance_to_the_next_valence_band_eV": 0.0}, "structure": {"cell": {"a": 5.027, "b": 8.038, "c": 11.766}, "sites": [["Mg", "4a", 0.0637, 0.1554, 0.0632], ["Mg", "4a", 0.1483, 0.2812, 0.3336], ["Bi", "4a", 0.08, 0.5146, 0.0105], ["Bi", "4a", 0.1726, 0.0391, 0.7413]], "relaxed_in": "r²SCAN+rVV10", "starting_structure": "a calculated one from the Alexandria database"}, "ground_state": {"method": "r²SCAN+rVV10", "program": "dft", "energy_above_hull_meV_per_atom": 71, "magnetic_order": "none"}, "notes_on_the_results": {"notes": ["Spin–orbit coupling, which is left out, takes much of HSE06's gap, so the real masses may be far from these, and even several times lighter.", "The valence band comes within 0.02 eV of its top at a point near k = (0.14, 0, 0) too.", "Two bands meet at the valence top, to within 5 meV.", "With spin–orbit coupling HSE06 leaves little or no gap, so the real crystal may be a semimetal without these band edges.", "The remaining notes are on the crystal's structure and ground state.", "Learned potentials relaxed some other structures of this formula and put them higher, and DFT didn't calculate them, so one may still be lower."]}, "run_times": {"this_property": ["r²SCAN+rVV10 single point with band energies, 6 runs (16 atoms, 48 k-points): from 18 s (bands at 30 k-points) to 70 s (bands at 320 k-points) on 16 vCPUs, summing to 4.0 min.", "r²SCAN+rVV10 single point with band energies (16 atoms, 48 k-points, bands at 1 k-point): 39 s on 4 vCPUs (Intel Xeon).", "BoltzTraP2, band interpolation and Boltzmann transport (16 atoms, 6 bands, 674 irreducible k-points): 17 s on 4 vCPUs (AMD EPYC).", "Together these used 68 vCPU-minutes."]}}